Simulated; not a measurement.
{"formula": "CH4CsN3", "space_group": "Pnma", "property": "core-level binding energy in X-ray photoemission", "of": {"line": "Cs 3d5/2"}, "method": {"name": "HSE06 without the valence electrons' spin–orbit coupling, with a core electron taken out of one atom in a supercell of 72 atoms, and the valence electrons relaxed (ΔSCF)", "program": "dft", "known_error": "In our tests without moments, this calculation in HSE06 put 15 measured lines of elements past Ti too low by 0.4 to 2.8 eV, and in our runs it put the 3d lines of Ba and Cs about 5 eV below estimates that add r²SCAN's shift to the metal's measured line, so only differences between one element's crystals should be set against measurements."}, "notes": ["The hole leaves the supercell charged. The DFT code adds 0.75 eV for its periodic images, with the electrons' permittivity of 2.9 to 3.3 that it gives in r²SCAN.", "Counted from the valence band's top, an energy tells as much of that top as of the atom's charge, and a spectrum that is counted from the Fermi level would lie higher.", "The energies are the calculation's own, with no measured line to set their scale. In the supercell, the DFT code's search for a lower state of the electrons was off. Satellites, vibrations and surfaces are left out.", "The remaining notes are on the crystal's structure and ground state.", "The gap in r²SCAN+rVV10 is typically 20 to 30% too narrow, by our tests."], "structure": {"cell": {"a": 7.042, "b": 7.17, "c": 7.748}, "sites": [["Cs", "4c", 0.0167, 0.25, 0.0787], ["C", "4c", 0.1225, 0.25, 0.6307], ["N", "4c", -0.0128, 0.25, 0.5026], ["N", "8d", 0.1805, 0.0813, 0.6834], ["H", "8d", 0.0598, 0.6277, 0.5501], ["H", "8d", 0.2162, 0.5997, 0.2742]], "relaxed_in": "r²SCAN+rVV10", "starting_structure": "a calculated one from the Materials Project"}, "values": {"binding_energy_from_the_valence_band_top_eV": 719.58, "counted_from": "the valence band's top"}, "ground_state": {"method": "r²SCAN+rVV10", "program": "dft", "energy_above_hull_meV_per_atom": 0, "magnetic_order": "none"}, "notes_on_the_results": {"notes": ["The same calculation in plain r²SCAN gives 723.17 eV. Part of that difference is the core's own, and alike in all of the element's crystals."]}, "run_times": {"this_property": ["HSE06 single point (36 atoms, 16 k-points): 52 s on 16 vCPUs (Intel Xeon).", "r²SCAN DFPT permittivity and Born charges with their ground state (36 atoms, 36 k-points, further k-points of its own for the field's response): 21 s on 16 vCPUs (AMD EPYC).", "pydefect, image-charge correction: 1 s on 4 vCPUs (AMD EPYC).", "HSE06 ΔSCF core-level binding energy from a ground state and a spin-polarised core-hole run (72 atoms, 2×2×2 k-mesh): 12 min on 32 vCPUs (Intel Xeon).", "r²SCAN+rVV10 single point (36 atoms, 16 k-points): 8 s on 4 vCPUs (AMD EPYC).", "r²SCAN single point (36 atoms, 16 k-points): 9 s on 4 vCPUs (AMD EPYC).", "r²SCAN ΔSCF core-level binding energy from a ground state and a spin-polarised core-hole run (72 atoms, 2×2×2 k-mesh): 31 s on 16 vCPUs (AMD EPYC).", "Together these used 7.0 vCPU-hours."]}}